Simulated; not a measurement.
{"formula": "Tm2Au2Sn", "space_group": "P4_2/mnm", "property": "band gap", "method": {"name": "HSE06, without phonons or spin–orbit coupling", "program": "our DFT code", "known_error": "In our tests HSE06 closed several narrow gaps, of up to 0.3 eV, and an optical one of 0.75 eV. A zero can also be false where the real crystal has a lower symmetry."}, "notes": ["The remaining notes are on the crystal's structure and ground state.", "Tm is calculated as trivalent, with its 4f electrons held in the core, so their moment and levels are left out. Its PAW file is pslibrary's, regenerated with an added f projector that was set by agreement with VASP.", "The ground state's values with spin–orbit coupling are our DFT code's without it, plus the changes that VASP finds in r²SCAN, since our DFT code can't add it with our PAW files that hold 4f electrons in the core."], "structure": {"cell": {"a": 7.775, "c": 7.37}, "sites": [["Tm", "4f", 0.1567, 0.1567, 0], ["Tm", "4g", 0.3172, 0.6828, 0], ["Au", "8j", 0.3716, 0.3716, 0.2222], ["Sn", "4d", 0, 0.5, 0.25]], "relaxed_in": "r²SCAN", "starting_structure": "a calculated one from the Materials Project"}, "values": {"band_gap_eV": 0.0}, "ground_state": {"method": "r²SCAN", "program": "our DFT code", "energy_above_hull_meV_per_atom": 36, "band_gap_eV": 0.0, "band_gap_with_spin_orbit_eV": 0.0, "magnetic_order_without_4f_moments": "none"}, "run_times": {"this_property": ["Our DFT code, HSE06 single point with band energies (20 atoms, 36 k-points, bands at 8 k-points): 12 min on 16 vCPUs (AMD EPYC)."]}}